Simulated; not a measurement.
{"formula": "Na2Ga2As3", "space_group": "P2_1/c", "property": "orbital make-up of the electronic states", "method": {"name": "r²SCAN, with Löwdin's projections of the states", "program": "our DFT code", "known_error": "In our tests on 61 crystals, our DFT code and VASP agreed within 0.05 eV on a centre and 1 point on a share nine times in ten, but another choice of orbitals often changes a share by 10 to 60% of itself, and typically moves a centre by 0.1 eV, or by 0.3 for an early metal's d and 0.7 for a metal's p."}, "notes": ["Our DFT code projects the states on free atoms' orbitals, made orthogonal by Löwdin's method, and our own script averages over energy, so counts and shares are approximate.", "A shell's centre is the mean energy of the middle 80% of its filled states, over all its element's atoms, and its marks are the means around their 10% and 90% points. Its count includes its share of the bonds, so a formally empty shell has one too.", "Energies are from the valence-band top, and states are counted down to −17 eV. A shell may have gaps between its marks, so its centre is a mean and needn't be a level. Weight in a distant band can pull a mark far out, and the centre too.", "The shares of the highest filled and the lowest empty state are means over any states that are degenerate with them. Those within 0.3 eV can differ, since a flatter band nearby can outweigh that state.", "The rest of the states lies in shells that aren't named, such as most elements' outer s, or in no orbital, as between the atoms. Most metals' empty p shells aren't projected on, so their neighbours' counts and shares take in part of that weight.", "The remaining notes are on the crystal's structure and ground state.", "The gap in r²SCAN is typically 20 to 30% too narrow, by our tests."], "values": {"filled_shells": {"Ga 4s": {"electrons_per_atom": 1.1, "centre_eV": -6.36, "lower_mark_eV": -11.4, "upper_mark_eV": -3.1}, "Ga 4p": {"electrons_per_atom": 1.9, "centre_eV": null, "lower_mark_eV": null, "upper_mark_eV": -0.8}, "As 4s": {"electrons_per_atom": 1.6, "centre_eV": -9.99, "lower_mark_eV": -12.0, "upper_mark_eV": -4.8}, "As 4p": {"electrons_per_atom": 3.9, "centre_eV": -2.11, "lower_mark_eV": -5.4, "upper_mark_eV": -0.4}}, "shares_within_0.3_eV_of_the_valence_band_top_percent": {"As 4p": 84, "Ga 4p": 11, "As 4s": 1, "Ga 4s": 1, "the rest": 3}, "shares_within_0.3_eV_of_the_conduction_band_bottom_percent": {"As 4p": 49, "As 4s": 12, "Ga 4p": 11, "Ga 4s": 9, "the rest": 19}, "shares_of_the_highest_filled_state_percent": {"As 4p": 90, "Ga 4p": 8, "the rest": 2}, "shares_of_the_lowest_empty_state_percent": {"As 4p": 48, "As 4s": 15, "Ga 4p": 13, "Ga 4s": 3, "the rest": 20}}, "structure": {"cell": {"a": 13.189, "b": 6.716, "c": 14.389, "beta": 89.73}, "sites": [["Na", "4e", 0.0657, 0.0882, 0.0906], ["Na", "4e", 0.1526, 0.5789, 0.0218], ["Na", "4e", 0.3593, 0.0482, 0.0109], ["Na", "4e", 0.4146, 0.5429, 0.1102], ["Ga", "4e", 0.087, 0.7367, 0.2591], ["Ga", "4e", 0.1826, 0.2173, 0.3392], ["Ga", "4e", 0.3127, 0.7378, 0.3307], ["Ga", "4e", 0.4098, 0.2098, 0.2713], ["As", "4e", 0.0206, 0.0301, 0.3441], ["As", "4e", 0.16, 0.5549, 0.3974], ["As", "4e", 0.2476, 0.6645, 0.6731], ["As", "4e", 0.2503, 0.2049, 0.1788], ["As", "4e", 0.3397, 0.0497, 0.4147], ["As", "4e", 0.4685, 0.5341, 0.3306]], "relaxed_in": "r²SCAN", "starting_structure": "a measured one from the Crystallography Open Database"}, "ground_state": {"method": "r²SCAN", "program": "our DFT code", "energy_above_hull_meV_per_atom": 0, "magnetic_order": "none"}, "notes_on_the_results": {"notes": ["Part of Ga 4p lies far down, among the s bands, which pull its lower mark down to −10.8 eV, and can pull its centre too, which comes out at −4.29 eV, so neither is given as a value."]}, "run_times": {"this_property": ["Our DFT code, r²SCAN single point with density of states (56 atoms, 36 k-points, 180-point k-mesh for the density of states): 8.9 min on 16 vCPUs (Intel Xeon)."]}}